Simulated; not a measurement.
{"formula": "Ba3Sr3Ag2Au", "space_group": "P-62m", "property": "magnetic ground state among collinear orders", "method": {"name": "r²SCAN", "program": "dft", "known_error": "On metals with no moment on V to Ni or in an f shell in our tests, it told rightly whether a magnet has a net moment or is an antiferromagnet in 4 of 7, gave moments to 7 of 18 that have no magnetic order, and made weak magnets' moments several times too large. Its competing phases and elements may have used any of our builds. Put on one zero, their energies agreed within 0.13 meV per atom in nine of ten, but about one magnetic run in fifty ended in another state."}, "notes": ["The moments are spins alone, and a site's is that within a sphere whose radius is about 0.4 of its atom's shortest bond.", "The values with spin–orbit coupling rest on a further run, with no atom moved and the spins started along c. All the others leave it out."], "caution": "Some of these results are doubtful; see the notes after them.", "structure": {"cell": {"a": 9.013, "c": 5.017}, "sites": [["Ba", "3f", 0.4004, 0, 0], ["Sr", "3g", 0.7485, 0, 0.5], ["Ag", "2d", "1/3", "2/3", 0.5], ["Au", "1a", 0, 0, 0]], "relaxed_in": "r²SCAN", "starting_structure": "a calculated one from the Alexandria database"}, "values": {"magnetic_order": "ferromagnetic", "kind_of_order_is_decided_in_this_method": false, "net_moment_μB_per_formula_unit": 1.21, "magnetisation_T": 0.04, "site_moments_μB": {"Ba": 0.07, "Sr": 0.04, "Ag": 0.03}, "spin_polarisation_at_fermi_level_percent": -10, "with_spin_orbit": {"net_spin_moment_μB_per_formula_unit": 1.05}, "without_it_on_the_same_k_points": {"net_spin_moment_μB_per_formula_unit": 1.08}, "list_of_orders": [{"order": "parallel spins", "energy_meV_per_magnetic_atom": 0}, {"order": "no moments", "energy_meV_per_magnetic_atom": 2.9}]}, "ground_state": {"method": "r²SCAN", "program": "dft", "energy_above_hull_meV_per_atom": 60}, "notes_on_the_results": {"notes": ["By their coarse meshes of k-points, the list's energies can be several meV off.", "The polarisation is averaged over about 0.1 eV, and is negative since it favours the minority spin.", "The magnetic order is undecided, since the lowest states are too close to rank with confidence. One of them has no moments, and the values are for another. DFT often gives a metal weak moments that the real one lacks, so this one's may not be real.", "No state is clearly lower than this one, of those found from seven collinear starts. The list's distances and energies, per Ba or Sr atom, are from rougher runs with fewer k-points, on the structure relaxed from parallel spins. With the two compared states relaxed and with the full k-points, the best other state lies 2.9 meV per Ba or Sr atom higher. Most of the moment lies outside the spheres of the atoms that count as magnetic, so these energies aren't couplings between those atoms' spins. One rougher run, whose opposed spins are slight within the atomic spheres, ended 1.5 meV per Ba or Sr atom below parallel spins, and isn't counted among the other states."]}}